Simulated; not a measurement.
{"material": "amorphous Ta₂O₅", "defect": "C in place of Ta", "method": "These results are calculated by density functional theory, in the hybrid HSE06 unless a key names another functional. The film is modelled by 6 periodic cells, with no surface, which were chosen from 8 for a low energy and a wide gap. First the learned potential PET-MAD-S 1.6 quenched them from the melt at about 70 K/ps, with springs to keep hot anions from pairing. r²SCAN then aged each by keeping whichever of over 100 local disturbances lowered it, and r²SCAN+rVV10 relaxed it to zero stress. Plain r²SCAN then relaxed its atoms once more. Each site is a random Ta atom of a cell. The film only relaxes about the defect, and isn't melted or annealed with it, so an impurity that was there during growth may be bonded otherwise. Our plane-wave PAW DFT code relaxed each charge at fixed volume and spin, first in r²SCAN (500 eV) from distorted starts and from the neighbouring charges' structures, and then in HSE06 (450 eV) from the best of those, at Γ. Spin–orbit coupling and zero-point motion are left out. Charged cells have Kumagai and Oba's correction, and vertical levels that of Gake et al., both in our own code, with the film's dielectric constants from perturbation theory in r²SCAN, at Γ in one to three of its cells.", "known_error": "In our tests, mostly on vacancies, H and main-group guests in oxides and nitrides, a site's thermodynamic level in HSE06 moved by 0.05 eV in VASP at the same structures (root mean square), by 0.2 in a cell four times as large, and by 0.2 with 60% more starts, which moved a mean of six sites by 0.1. Most hardly moved, and a few by 1 eV or more. Those starts moved HSE06's vertical levels by 0.4 eV, and formation energies in both HSE06 and r²SCAN by 0.2, apart from two sites in Si₃N₄. Where we compared them, HSE06's gaps of such cells lay from about 1.5 eV under measured ones (SiO₂ and AlN) to about 1 over (Nb₂O₅), so whether a level near an edge is in a real film's gap isn't settled.", "check_against_measurements": "In HSE06, eleven vertical levels in amorphous oxides were 0.9 eV from measured absorption, photoemission and detrapping energies (root mean square), which misses our bar of 0.6, though an absorption also has the attraction that these leave out. The error in a change was 1.2 eV, against 2.1 for predicting none. HSE06's thermodynamic levels in two silicate glasses failed against redox potentials in melts: under 80% of pairs were in order, and changes were worse than predicting none. A melt compensates each charge and these cells don't, and the errors follow the defect's charge, by about 1 eV for each unit.", "warnings": [], "definitions": "A level is the Fermi level at which two relaxed charges are equal in energy, whatever barrier lies between them. A vertical level keeps the atoms of its first charge, and has no attraction between electron and hole. Each method's edges are its own highest filled and lowest empty levels of the same cell with nothing added. They can be tail states, and they and the film's own traps can lie on the miscoordinated atoms that a fast quench leaves. U is the level at which a charge gains an electron less that at which it loses one. It is given only at sites where every carrier is on or beside the defect, and the spin on the C changes in both steps with no bond between anions made or broken, so its mean needn't be the difference of the mean levels. A carrier counts as spread if under about half of it lies in a sphere of 15 atoms' volume. So small a cell can't hold a shallow, hydrogen-like state. A state with no unpaired electron is spin-restricted. Each method has its own state of each charge, which is the lowest that it found, except that one with a spread carrier has to be 0.7 eV lower to count, and one with a carrier trapped elsewhere 0.5 eV. Charges that weren't tried can be lower, as the film itself can trap further carriers. A bond is any contact within 0.45 Å of the covalent radii's sum that no third atom bridges at over 80°. Formation energies have the Fermi level at the method's own valence edge, and exchange atoms with graphite and bcc Ta. They leave out what the glass itself gained, where undoing the defect shows a gain. If the C held all the change, its formal valence would be the charge plus 5. An atom's spin or share is that in its Voronoi cell.", "charges_tried": ["0", "−1", "−2", "−3"], "site": "1 of 6", "place_angstrom": [6.92, 3.82, 1.33], "bonds_of_the_Ta_that_was_there_in_r2scan": "O at 1.81, O at 1.89, O at 1.97, O at 1.98, O at 2.07, O at 2.54 Å", "the_host_cells_atoms_by_number_of_bonds_in_r2scan": {"O": {"2": 53, "3": 22}, "Ta": {"5": 9, "6": 20, "7": 1}}, "structure_before_relaxing_made_from_the_r2scan_host": {"lattice_angstrom": [[11.413, -0.349, -0.217], [-0.349, 11.32, 0.13], [-0.217, 0.13, 11.125]], "positions_angstrom": {"O1": [8.39, 8.03, 9.64], "O2": [5.21, 3.06, 1.51], "O3": [7.69, 10.3, 8.72], "O4": [4.25, 1.83, 8.13], "O5": [6.27, 1.08, 4.28], "O6": [5.85, 6.81, 9.1], "O7": [4.13, 5.44, 6.31], "O8": [10.69, 1.02, 4.06], "O9": [8.63, 0.53, 6.04], "O10": [5.92, 9.08, 10.5], "O11": [3.2, 9.25, 10.87], "O12": [-0.06, 3.34, 7.17], "O13": [9.57, 10.36, 0.02], "O14": [6.86, 10.73, 1.04], "O15": [0.57, 10.47, 2.25], "O16": [1.5, 1.7, 1.94], "O17": [8.65, 8.27, 1.44], "O18": [6.28, 3.87, 9.94], "O19": [6.14, 5.51, 0.68], "O20": [3.11, 7.39, 8.04], "O21": [9.28, 5.94, 2.8], "O22": [1.87, -0.03, 10.65], "O23": [9.98, 3.54, 9.46], "O24": [7.25, 4.32, 3.04], "O25": [9.88, 3.52, 2.8], "O26": [8.43, 2.85, 4.96], "O27": [3.79, 1.83, 3.54], "O28": [4.26, 0.06, 5.82], "O29": [0.79, 9.4, 8.11], "O30": [2.76, 4.32, 2.14], "O31": [4.85, 0.27, 10.2], "O32": [7.99, 2.65, 7.74], "O33": [5.07, 8.6, 1.82], "O34": [8.62, 4.3, 0.26], "O35": [10.56, 4.83, 5.13], "O36": [10.38, 7.06, 7.51], "O37": [-0.1, 9.56, 10.89], "O38": [4.64, -0.11, 1.82], "O39": [7.36, 7.9, 7.12], "O40": [9.51, 7.58, 5.26], "O41": [2.03, 5.76, 4.74], "O42": [10.84, 8.05, 3.03], "O43": [1.51, 5.67, 7.2], "O44": [3.31, 2.27, -0.01], "O45": [3.38, 6.04, 10.67], "O46": [-0.06, 10.22, 5.11], "O47": [5.37, 9.81, 4.08], "O48": [7.79, 2.05, 1.37], "O49": [1.08, 4.5, 9.56], "O50": [0.58, 5.94, 2.25], "O51": [5.66, 3.14, 6.14], "O52": [4.26, 6.37, 3.05], "O53": [8.23, 5.36, 8.29], "O54": [10.3, 0.76, 1.53], "O55": [6.51, 0.71, 7.27], "O56": [1.75, 1.97, 8.68], "O57": [1.31, 8.18, 5.63], "O58": [0.87, 3.44, 4.14], "O59": [4.16, 7.89, 5.22], "O60": [0.0, 1.75, 10.65], "O61": [-0.08, 3.71, 1.16], "O62": [7.08, 7.5, 3.71], "O63": [2.76, 10.75, 8.67], "O64": [1.24, 7.51, 9.92], "O65": [10.34, 6.47, 0.13], "O66": [8.16, 1.45, 9.95], "O67": [2.15, 7.98, 2.87], "O68": [8.76, 9.84, 3.85], "O69": [7.89, 5.47, 5.55], "O70": [9.85, 9.88, 6.76], "O71": [5.2, 9.53, 7.87], "O72": [10.32, 0.97, 8.2], "O73": [2.59, 10.44, 4.03], "O74": [3.85, 4.58, 8.75], "O75": [2.52, 3.27, 6.22], "Ta76": [1.1, 9.34, 3.69], "Ta77": [3.37, 2.61, 1.91], "Ta78": [4.61, 0.02, 3.74], "Ta79": [1.64, 9.44, 9.86], "Ta80": [-0.04, 2.52, 2.77], "Ta81": [3.16, 1.22, 9.7], "Ta82": [8.88, 4.51, 4.22], "Ta83": [5.29, 7.96, 3.55], "Ta84": [5.01, 10.03, 0.52], "Ta85": [5.13, 5.49, 10.12], "Ta86": [-0.27, 8.85, 6.7], "Ta87": [9.63, 10.88, 5.09], "Ta88": [9.72, 8.22, -0.1], "Ta89": [4.08, 3.7, 7.03], "Ta90": [2.92, 6.97, 6.23], "Ta91": [0.11, 2.85, 9.08], "Ta92": [0.8, 4.33, 5.88], "Ta93": [10.36, 4.92, 1.32], "Ta94": [4.39, 11.24, 7.65], "Ta95": [8.16, 3.8, 9.28], "Ta96": [2.38, 6.06, 2.94], "Ta97": [8.63, 6.63, 6.84], "Ta98": [8.56, 0.57, 0.56], "Ta99": [8.53, 0.69, 8.09], "Ta100": [6.61, 8.67, 8.83], "Ta101": [0.32, 0.05, 0.55], "Ta102": [9.0, 7.9, 3.32], "Ta103": [2.12, 6.02, 9.21], "Ta104": [7.01, 1.89, 5.72], "C105": [6.92, 3.82, 1.33]}}, "gap_in_hse06_ev": 4.85, "gap_in_r2scan_ev": 3.75, "levels": [{"charges": "0/−1", "above_valence_edge_in_hse06_ev": 1.29, "below_conduction_edge_in_hse06_ev": 3.57, "above_valence_edge_in_r2scan_ev": 0.56, "notes_on_hse06": ["Here a carrier lies mainly on the film's atoms beyond the defect's first neighbours at charge 0, in a trap that the film has anyway or that the defect made."]}, {"charges": "−1/−2", "above_valence_edge_in_hse06_ev": 4.54, "below_conduction_edge_in_hse06_ev": 0.31, "above_valence_edge_in_r2scan_ev": 3.83, "notes_on_hse06": ["Here a carrier lies mainly on the film's atoms beyond the defect's first neighbours at charge −2, in a trap that the film has anyway or that the defect made."]}, {"charges": "−2/−3", "above_valence_edge_in_hse06_ev": 4.64, "below_conduction_edge_in_hse06_ev": 0.21, "above_valence_edge_in_r2scan_ev": 4.08, "notes_on_hse06": ["Here a carrier lies mainly on the film's atoms beyond the defect's first neighbours at charge −2 and −3, in a trap that the film has anyway or that the defect made."]}], "states_in_hse06": [{"charge": "0", "unpaired_electrons": 1, "carriers": "some trapped elsewhere in the film", "lowest_of_the_charges_tried_at_fermi_levels": "below 1.29 eV", "formation_energy_in_r2scan_ev": 8.39, "bonds_of_the_added_C": "O at 1.25, O at 1.27, O at 1.31 Å", "atoms_with_most_spin": [{"atom": "O48", "spin": 0.86, "from_the_added_atom_angstrom": 3.1, "bonds": "Ta at 1.89 Å"}, {"atom": "O14", "spin": 0.17, "from_the_added_atom_angstrom": 5.0, "bonds": "Ta at 1.80, Ta at 2.10 Å"}], "other_minima": [{"uncorrected_energy_over_this_in_hse06_ev": 0.58, "unpaired_electrons": 1, "carriers": "on or beside the defect"}], "unpaired_electrons_tried_in_either_method": [1], "starts": {"HSE06": 3, "r²SCAN": 9}, "largest_force_ev_per_angstrom": 0.032, "relaxed_positions_of_atoms_that_moved_over_0.15_angstrom": {"O2": [5.3, 3.31, 2.03], "O5": [6.21, 1.0, 4.41], "O6": [5.93, 6.79, 9.43], "O10": [6.03, 9.13, 10.61], "O12": [0.03, 3.22, 7.11], "O14": [6.86, 10.88, 1.01], "O18": [6.28, 3.91, 9.69], "O19": [6.04, 5.09, 0.94], "O23": [10.05, 3.54, 9.18], "O24": [7.01, 4.46, 2.84], "O26": [8.27, 2.86, 4.79], "O28": [4.25, -0.07, 5.89], "O34": [8.88, 4.33, -0.03], "O35": [10.44, 4.69, 5.09], "O44": [3.69, 2.25, 0.12], "O48": [8.0, 1.78, 1.76], "O56": [1.93, 2.14, 8.81], "O71": [5.2, 9.48, 8.02], "Ta85": [5.16, 5.36, 10.21], "C105": [6.13, 4.28, 1.97]}}, {"charge": "−1", "unpaired_electrons": 0, "lowest_of_the_charges_tried_at_fermi_levels": "above 1.29 eV and below 4.54 eV", "formation_energy_in_r2scan_ev": 8.95, "correction_included_in_hse06_ev": 0.27, "bonds_of_the_added_C": "O at 1.25, O at 1.27, O at 1.31 Å", "unpaired_electrons_tried_in_either_method": [0], "starts": {"HSE06": 1, "r²SCAN": 7}, "largest_force_ev_per_angstrom": 0.036, "relaxed_positions_of_atoms_that_moved_over_0.15_angstrom": {"O2": [5.29, 3.35, 2.02], "O5": [6.22, 0.98, 4.43], "O6": [5.93, 6.74, 9.36], "O12": [0.02, 3.2, 7.09], "O18": [6.28, 3.88, 9.66], "O19": [6.07, 5.1, 0.91], "O23": [10.05, 3.52, 9.16], "O24": [6.99, 4.49, 2.84], "O26": [8.25, 2.86, 4.74], "O34": [8.89, 4.39, -0.08], "O35": [10.41, 4.7, 5.1], "O44": [3.66, 2.23, 0.12], "O48": [7.95, 2.02, 1.49], "O53": [8.26, 5.29, 8.16], "O56": [1.92, 2.12, 8.79], "O66": [8.22, 1.58, 9.91], "Ta82": [8.78, 4.53, 4.09], "Ta85": [5.17, 5.33, 10.18], "Ta93": [10.25, 4.9, 1.2], "C105": [6.14, 4.3, 1.95]}}, {"charge": "−2", "unpaired_electrons": 1, "carriers": "some trapped elsewhere in the film", "lowest_of_the_charges_tried_at_fermi_levels": "above 4.54 eV and below 4.64 eV", "formation_energy_in_r2scan_ev": 12.78, "correction_included_in_hse06_ev": 0.67, "bonds_of_the_added_C": "O at 1.25, O at 1.26, O at 1.32 Å", "atoms_with_most_spin": [{"atom": "Ta102", "spin": 0.37, "from_the_added_atom_angstrom": 4.7, "bonds": "O at 1.88, O at 2.00, O at 2.01, O at 2.04, O at 2.07, O at 2.08 Å"}, {"atom": "Ta82", "spin": 0.22, "from_the_added_atom_angstrom": 3.4, "bonds": "O at 1.92, O at 1.94, O at 1.94, O at 2.00, O at 2.02, O at 2.19 Å"}], "other_minima": [{"uncorrected_energy_over_this_in_hse06_ev": 0.26, "unpaired_electrons": 1}], "unpaired_electrons_tried_in_either_method": [1], "starts": {"HSE06": 3, "r²SCAN": 12}, "largest_force_ev_per_angstrom": 0.026, "relaxed_positions_of_atoms_that_moved_over_0.15_angstrom": {"O2": [5.29, 3.36, 2.06], "O5": [6.22, 1.02, 4.41], "O6": [5.89, 6.76, 9.39], "O18": [6.25, 3.89, 9.66], "O19": [6.04, 5.09, 0.91], "O21": [9.26, 5.92, 2.55], "O23": [10.03, 3.52, 9.17], "O24": [6.98, 4.55, 2.85], "O26": [8.23, 2.99, 4.75], "O34": [8.87, 4.36, -0.07], "O39": [7.25, 7.82, 7.2], "O44": [3.66, 2.26, 0.13], "O48": [7.96, 2.03, 1.47], "O50": [0.63, 5.9, 2.08], "O56": [1.91, 2.15, 8.8], "Ta82": [8.81, 4.67, 4.04], "Ta85": [5.14, 5.34, 10.19], "Ta93": [10.29, 4.89, 1.11], "C105": [6.12, 4.31, 1.97]}}, {"charge": "−3", "unpaired_electrons": 0, "carriers": "some trapped elsewhere in the film", "lowest_of_the_charges_tried_at_fermi_levels": "above 4.64 eV", "formation_energy_in_r2scan_ev": 16.86, "correction_included_in_hse06_ev": 1.21, "bonds_of_the_added_C": "O at 1.25, O at 1.26, O at 1.32 Å", "trapped_pairs": [{"what": "a pair of electrons", "mainly_on": [{"atom": "Ta102", "share": 0.3, "from_the_added_atom_angstrom": 4.6, "bonds": "O at 1.91, O at 2.02, O at 2.03, O at 2.05, O at 2.07, O at 2.18 Å"}, {"atom": "Ta82", "share": 0.27, "from_the_added_atom_angstrom": 3.4, "bonds": "O at 1.96, O at 1.98, O at 1.99, O at 2.00, O at 2.06, O at 2.18 Å"}]}], "other_minima": [{"uncorrected_energy_over_this_in_hse06_ev": 0.1, "unpaired_electrons": 2}, {"uncorrected_energy_over_this_in_hse06_ev": 0.54, "unpaired_electrons": 0, "carriers": "on or beside the defect"}], "unpaired_electrons_tried_in_either_method": [0, 2], "starts": {"HSE06": 3, "r²SCAN": 17}, "largest_force_ev_per_angstrom": 0.017, "relaxed_positions_of_atoms_that_moved_over_0.15_angstrom": {"O2": [5.31, 3.35, 2.09], "O6": [5.87, 6.75, 9.39], "O12": [0.02, 3.25, 7.07], "O17": [8.8, 8.19, 1.42], "O18": [6.24, 3.88, 9.65], "O19": [6.02, 5.08, 0.9], "O21": [9.33, 5.9, 2.41], "O23": [10.03, 3.51, 9.16], "O24": [7.01, 4.58, 2.82], "O26": [8.18, 3.1, 4.81], "O34": [8.87, 4.32, -0.08], "O35": [10.53, 4.79, 4.98], "O39": [7.21, 7.82, 7.21], "O42": [10.89, 7.95, 3.2], "O44": [3.67, 2.28, 0.13], "O48": [7.98, 2.0, 1.46], "O50": [0.69, 5.89, 2.0], "O56": [1.91, 2.16, 8.82], "O65": [10.49, 6.5, -0.02], "Ta82": [8.85, 4.78, 3.97], "Ta85": [5.13, 5.32, 10.19], "Ta93": [10.34, 4.86, 1.03], "Ta102": [9.02, 7.65, 3.39], "C105": [6.12, 4.31, 1.97]}}]}